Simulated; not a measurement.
{"formula": "Cs3Rh2F9", "space_group": "P6_3/mmc", "property": "relaxed structure and formation energy", "method": {"name": "r²SCAN", "program": "dft", "known_error": "On oxides and halides in our tests, it missed measured formation enthalpies by 0.07 eV per atom and volumes by 1% on average. Its competing phases and elements may have used any of our builds. Put on one zero, their energies agreed within 0.13 meV per atom in nine of ten, but about one magnetic run in fifty ended in another state."}, "notes": ["A learned potential took the relaxation's first steps, and DFT finished it. No distortion of lower symmetry was looked for, except any that an order of spins or orbitals brings, so the crystal may be unstable against one.", "The hull is built from a list of measured and predicted phases of these elements, in the same method. Most of those were relaxed by a learned potential and then loosely by DFT, which in a few left the potential's cell as it was.", "In our tests the cohesive energies of 22 transition metals missed by 0.4 eV per atom on average, and a compound carries its elements' errors in proportion.", "A label such as Cs1 counts that element's sites, in the structure's order.", "The formation energy is relative to bcc Cs, fcc Rh and F₂ molecules.", "Our list of phases has no other structure of this formula, so none was compared.", "In our tests on compounds of Rh, Ir, Pd, Pt or Au with oxygen or a halogen, the gap in r²SCAN was typically 30 to 50% narrower than HSE06's, which may itself be too wide."], "values": {"formation_energy_eV_per_atom": -2.396, "energy_above_hull_meV_per_atom": 12, "cohesive_energy_eV_per_atom": 3.88, "band_gap_eV": 2.24, "gap_is_direct": true, "least_direct_gap_eV": 2.24, "density_g_per_cm3": 4.65, "volume_Å3_per_atom": 19.78, "magnetic_order": "none", "dimensions_of_bonding": 3, "is_polar": false, "nearest_neighbours_Å": {"Rh–F": 1.94, "Cs–F": 3.13}, "neighbours": {"Cs1": "12 F (6 at 3.16 and 6 at 3.24 Å) [CsF₁₂ anticuboctahedron]", "Cs2": "12 F (3 at 3.13, 6 at 3.18 and 3 at 3.56 Å) [CsF₁₂ cuboctahedron]", "Rh": "6 F (3 at 1.94 and 3 at 2.07 Å) [RhF₆ octahedron, angles 80 to 95°]", "F1": "2 Rh at 2.07 Å (84° apart) and 4 Cs (2 at 3.16 and 2 at 3.56 Å)", "F2": "1 Rh at 1.94 Å and 4 Cs (1 at 3.13, 2 at 3.18 and 1 at 3.24 Å)"}, "shortest_distances_of_other_pairs_Å": {"Rh–Rh": 2.76, "Cs–Rh": 3.82}, "lowest_mixture_of_other_formulas": [{"formula": "Cs2RhF5", "space_group": "Pnma", "share_of_atoms": 0.857, "formation_energy_eV_per_atom": -2.508, "structure_is_by_analogy": true}, {"formula": "RhF3", "space_group": "R-3c", "share_of_atoms": 0.143, "formation_energy_eV_per_atom": -1.811, "structure_is_from": "the Materials Project"}], "energy_above_that_mixture_meV_per_atom": 12}, "structure": {"cell": {"a": 6.289, "c": 16.169}, "sites": [["Cs", "2b", 0, 0, 0.25], ["Cs", "4f", "1/3", "2/3", 0.0719], ["Rh", "4f", "1/3", "2/3", 0.6646], ["F", "6h", 0.525, 0.05, 0.25], ["F", "12k", 0.1885, 0.377, 0.5954]], "relaxed_in": "r²SCAN", "before_relaxation": {"source": "a calculated one from the Alexandria database", "space_group": "P6_3/mmc", "cell": {"a": 6.413, "c": 16.593}, "sites": [["Cs", "2b", 0, 0, 0.25], ["Cs", "4f", "1/3", "2/3", 0.0693], ["Rh", "4f", "1/3", "2/3", 0.6655], ["F", "6h", 0.5257, 0.0514, 0.25], ["F", "12k", 0.189, 0.378, 0.5966]]}}, "notes_on_the_results": {"notes": ["Through its 6 F, Rh shares a face with 1 Rh. That count leaves out Cs.", "The relaxed crystal is itself among the listed phases, one from Alexandria.", "No moments survive from a start with parallel spins.", "The band gap is direct, at M. The valence bands are as high at Γ, to within 0.01 eV."]}, "run_times": {"relaxation_and_ground_state": ["The learned potential PET-MAD, first guess at the structure, which DFT may not use (28 atoms): 17 s on 4 vCPUs (AMD EPYC).", "r²SCAN single point, 2 runs (28 atoms): 41 s (108 k-points) and 62 s (32 k-points, spin-polarised) on 4 vCPUs (Intel Xeon).", "r²SCAN relaxation (28 atoms, 32 k-points, 6 steps): 12 s on 16 vCPUs (Intel Xeon).", "r²SCAN single point with band energies, 3 runs (28 atoms, 32 k-points): from 8 s (bands at 19 k-points) to 22 s (bands at 40 k-points) on 16 vCPUs, summing to 41 s.", "Together these used 22 vCPU-minutes."]}}